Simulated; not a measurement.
{"formula": "Mg8InGa5", "space_group": "I-4", "property": "electric field gradients and quadrupole couplings", "method": {"name": "r²SCAN", "program": "dft", "known_error": "In our tests on 74 crystals, 83 quadrupole couplings of various elements lay typically 10% from the measured ones, and within 25% four times in five, though small ones can be far off."}, "notes": ["The gradients are for atoms at rest. Vzz is the tensor's principal value of largest size. A coupling is the size of eQVzz/h, for the isotope's tabulated quadrupole moment Q (Stone, IAEA, INDC(NDS)-0833, 2021). A site's number counts its element's sites in the structure's order.", "Spin–orbit coupling is left out, which can move the gradients at and beside In. In our tests it moved some heavy elements' by next to nothing, and Bi's in Bi₂Se₃ by over half."], "caution": "Some of these results are doubtful; see the notes after them.", "values": {"sites": {"Mg1": {"Vzz_1e21_V_per_m2": -0.44, "asymmetry": 0.84, "isotope": "25Mg", "quadrupole_coupling_size_MHz": 2.11, "highest_NQR_line_MHz": 0.572}, "Mg2": {"Vzz_1e21_V_per_m2": 0.84, "asymmetry": 0.95, "isotope": "25Mg", "quadrupole_coupling_size_MHz": 4.05, "highest_NQR_line_MHz": 1.08}, "In": {"Vzz_1e21_V_per_m2": 9.35, "asymmetry": 0.0, "isotope": "115In", "quadrupole_coupling_size_MHz": 175, "highest_NQR_line_MHz": 29.1}, "Ga1": {"Vzz_1e21_V_per_m2": -1.32, "asymmetry": 0.0, "Vzz_axis": "along c", "isotope": "69Ga", "quadrupole_coupling_size_MHz": 5.47, "highest_NQR_line_MHz": 2.74}, "Ga2": {"Vzz_1e21_V_per_m2": -4.05, "asymmetry": 0.79, "Vzz_axis": "at 27° to its shortest bond (to Mg)", "isotope": "69Ga", "quadrupole_coupling_size_MHz": 16.7, "highest_NQR_line_MHz": 9.2}}}, "structure": {"cell": {"a": 8.282, "c": 8.503}, "sites": [["Mg", "8g", 0.073, 0.1792, 0.3362], ["Mg", "8g", 0.084, 0.3348, 0.9881], ["In", "2a", 0, 0, 0], ["Ga", "2c", 0, 0.5, 0.25], ["Ga", "8g", 0.1143, 0.2749, 0.6691]], "relaxed_in": "r²SCAN", "starting_structure": "a calculated one from the Alexandria database"}, "ground_state": {"method": "r²SCAN", "program": "dft", "energy_above_hull_meV_per_atom": 121, "magnetic_order": "none"}, "notes_on_the_results": {"notes": ["At Ga1, a coarser mesh of k-points changes the gradient by 8%.", "By Löwdin's projections, Ga1's p orbital along the axis of Vzz holds 1.18 electrons, and the two across it 1.14 each on average; Ga2's p orbital along the axis of Vzz holds 1.09 electrons, and the two across it 0.91 each on average. These counts move charge from anions to cations, so they compare only between sites with like neighbours, and to about 0.03 electron. In our tests an imbalance of under 0.2 electron followed the gradient poorly.", "At Mg1, Mg2 and In, a coarser mesh of k-points may change the gradient by up to a quarter, or by 0.04 × 10²¹ V/m² where it is small.", "Where the asymmetry is near 1, Vzz's sign and axis say little."]}, "run_times": {"this_property": ["r²SCAN single point with electric field gradients, 2 runs (14 atoms): 7 s (288 k-points) and 32 s (9×9×9 k-mesh) on 16 vCPUs.", "r²SCAN single point (14 atoms, 288 k-points): 10 s on 16 vCPUs (AMD EPYC).", "Together these used 13 vCPU-minutes."]}}